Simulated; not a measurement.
{"formula": "Sr4InGa3", "space_group": "Pmm2", "property": "Bader charges", "method": {"name": "r²SCAN, with Bader's analysis of the density", "program": "our DFT code", "known_error": "In our tests on over 100 crystals, our DFT code's and VASP's mean charges of an element differed by 0.01 e in the median, and by about 0.3 e at most, in perchlorates, where our DFT code's match a calculation with all the electrons."}, "notes": ["Sites are numbered by element in the order of the structure's list, and are given only where an element's atoms differ by 0.05 e or more.", "A Bader charge is not an oxidation state: in a salt it's usually smaller, and in an alloy it also counts how the atoms share the space.", "Our own script averages the atoms' charges, and gives any maximum of the density on a bond between two like atoms of a non-metal or metalloid to those atoms.", "Electrons between the atoms, as in an electride, count as an atom's unless the density has a maximum there."], "values": {"mean_charges_e": {"Sr": 1.3, "In": -1.33, "Ga": -1.29}, "charges_of_unlike_sites_e": {"Ga1": -1.27, "Ga2": -1.36, "Ga3": -1.26}, "mean_basin_volumes_Å3": {"Sr": 23.8, "In": 45.8, "Ga": 40.1}}, "structure": {"cell": {"a": 4.491, "b": 4.848, "c": 11.989}, "sites": [["Sr", "1a", 0, 0, 0], ["Sr", "1b", 0, 0.5, 0.4877], ["Sr", "1c", 0.5, 0, 0.2747], ["Sr", "1d", 0.5, 0.5, 0.7798], ["In", "1a", 0, 0, 0.6993], ["Ga", "1b", 0, 0.5, 0.1912], ["Ga", "1c", 0.5, 0, 0.5625], ["Ga", "1d", 0.5, 0.5, 0.0821]], "relaxed_in": "r²SCAN", "starting_structure": "a calculated one from the Alexandria database"}, "ground_state": {"method": "r²SCAN", "program": "our DFT code", "energy_above_hull_meV_per_atom": 35, "magnetic_order": "none"}, "run_times": {"this_property": ["Our DFT code, r²SCAN single point with Bader charges (8 atoms, 336 k-points): 39 s on 4 vCPUs (AMD EPYC)."]}}